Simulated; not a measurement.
{"formula": "Li2TlAsS4", "space_group": "I-42m", "property": "refractive index and optical absorption", "method": {"name": "r²SCAN by independent particles, moved to HSE06's gap, without excitons, local fields, phonons or spin–orbit coupling", "program": "dft", "known_error": "In our tests on 54 crystals with direct gaps over 1.2 eV, it missed the refractive index measured below the gap by 3% on average, while Abbe numbers were about a quarter too high, and absorption near the edge was often only half the measured."}, "notes": ["If p, d or f levels of Tl form a band edge, spin–orbit coupling mixes them, which can brighten a weak or forbidden transition, though not one that parity forbids.", "The onsets share the error of HSE06's gap. In our tests on 150 semiconductors to which it gave 1 to 4 eV, HSE06 missed the measured gap by 0.3 eV on average, and was up to about 1 eV too narrow in ionic ones.", "Coordinates of k are in the reciprocal axes of the conventional cell.", "The remaining notes are on the crystal's structure and ground state.", "The gap in r²SCAN is typically 20 to 30% too narrow, by our tests."], "structure": {"cell": {"a": 6.634, "c": 8.245}, "sites": [["Li", "4d", 0, 0.5, 0.25], ["Tl", "2a", 0, 0, 0], ["As", "2b", 0, 0, 0.5], ["S", "8i", 0.1909, 0.1909, 0.3499]], "relaxed_in": "r²SCAN", "starting_structure": "a calculated one from the Alexandria database"}, "values": {"refractive_index_at_long_wavelengths": 2.36, "electronic_permittivity": 5.57, "refractive_index_at_589_nm": 2.53, "refractive_index_at_589_nm_by_polarisation": {"across c": 2.55, "along c": 2.48}, "birefringence_at_long_wavelengths": 0.054, "birefringence_at_589_nm": 0.067, "abbe_number": null, "onset_of_direct_absorption_at_1_per_μm_eV": 2.46, "onset_above_band_gap_eV": 0.21, "onset_of_direct_absorption_at_10_per_μm_eV": 3.75, "direct_absorption_at_589_nm_per_μm": 0, "efficiency_of_an_ideal_solar_cell_0.5_μm_thick_by_direct_absorption_percent": 11.9}, "ground_state": {"method": "r²SCAN", "program": "dft", "energy_above_hull_meV_per_atom": 5, "magnetic_order": "none"}, "notes_on_the_results": {"notes": ["Every transition is moved up by 0.56 eV, which makes the least direct gap 2.36 eV, as in HSE06. The band gap in HSE06 is 2.25 eV, and without phonons nothing is absorbed between the two.", "The transition across r²SCAN's least direct gap, at a point near k = (0.1, 0, 1), is weak: its Kane energy 2|p|²/m is 0.02 eV, as a mean over polarisations (0.03 across c and 0.00 along c). The first transition at that point whose mean Kane energy is 1 eV or more lies 2.36 eV higher.", "The polarisations' onsets lie close together: their spread, from where one reaches 1 per μm to where all do, is 0.05 eV.", "Up to 9 eV, the mean ε₂, smoothed by 0.1 eV, has peaks of 7.7 at 4.7 eV, 7.4 at 5.8 eV, 8.9 at 6.9 eV and 5.7 at 8.2 eV.", "The mean index rises by 0.1797 from 656 to 486 nm, for an Abbe number of 8.5, which doesn't count, since the crystal absorbs at or near those wavelengths.", "Sunlight (AM1.5G) offers 9.8 mA/cm² above the band gap of 2.25 eV, of which a film 500 nm thick on a mirror, with no reflection at its front, absorbs 6.7 by direct transitions. With only the radiative loss of a perfect absorber with that gap, a film's efficiency would be 11.9%."]}, "run_times": {"this_property": ["HSE06 single point with band energies (8 atoms, 75 k-points, bands at 6 k-points): 20 s on 16 vCPUs (Intel Xeon).", "r²SCAN single point with independent-particle optics (8 atoms, 5×5×5 k-mesh, 64 bands, k·p interpolation between the k-points): 40 s on 4 vCPUs (Intel Xeon).", "r²SCAN single point with independent-particle optics (8 atoms, 5×5×5 k-mesh, 1 k-point for the optics, 14 empty bands): 17 s on 4 vCPUs (Intel Xeon).", "Together these used 9.1 vCPU-minutes."]}}